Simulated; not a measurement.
{"formula": "Mg3Al2N4", "space_group": "C2/c", "property": "Seebeck coefficient against doping and temperature", "of": {"carriers": "electrons"}, "method": {"name": "Boltzmann equation at a constant relaxation time, on HSE06's bands with spin–orbit coupling, as our own script fitted them to its levels and r²SCAN's", "program": "The DFT code and BoltzTraP2 26.3.1", "known_error": "In our only tests with gaps over 1 eV in r²SCAN, on three oxides and TiCoSb, whose gaps reach 2.2 eV, it fell short of all 14 measured coefficients, typically by a third."}, "notes": ["BoltzTraP2 interpolated the bands from 352 k-points that symmetry leaves distinct, and misses further points near the edges by about 1 meV.", "Each mass is that of one parabolic band with as many electrons and the same conductivity or Seebeck coefficient.", "The values without an axis are for grains of all orientations side by side. In so low a symmetry the axes are the conductivity's principal ones, which are found anew at each doping and temperature.", "While one sign of carrier conducts, the coefficient depends on how the relaxation time changes with energy, and not on its length. The second set of values has scattering in proportion to the density of states, which in doped crystals missed measurements by more, nearly always falling short, and sometimes had the wrong sign.", "The highest power factor is sought among the dopings of 10¹⁷ to 10²¹ per cm³ that give the coefficient the carriers' own sign, and leave the Fermi level within 0.5 eV of the gap.", "Doping only moves the Fermi level in the static crystal's bands, which is crude at 10²¹ per cm³. Phonon drag and polarons are left out, and whether the crystal can be so doped or so heated isn't calculated.", "The remaining notes are on the crystal's structure and ground state.", "The gap in r²SCAN is typically 20 to 30% too narrow, by our tests."], "caution": "Some of these results are doubtful; see the notes after them.", "values": {"net_doping_per_cm3": [1e+18, 1e+19, 1e+20, 1e+21], "seebeck_coefficient_microvolt_per_K": {"300 K": [-336, -153, -42, null], "600 K": [-425, -233, -81, null], "900 K": [-479, -284, -116, null]}, "seebeck_coefficient_with_scattering_by_density_of_states_microvolt_per_K": {"300 K": [-287, -114, -23, null], "600 K": [-375, -186, -48, null], "900 K": [-427, -233, -73, null]}, "seebeck_coefficient_by_axis_microvolt_per_K": {"best conducting": {"300 K": [-336, -154, -43, null], "600 K": [-426, -234, -82, null], "900 K": [-481, -286, -117, null]}, "second": {"300 K": [-335, -153, -41, null], "600 K": [-425, -232, -80, null], "900 K": [-478, -283, -114, null]}, "third": {"300 K": [-335, -153, -42, null], "600 K": [-425, -233, -81, null], "900 K": [-479, -284, -115, null]}}, "conductivity_over_relaxation_time_1e18_per_ohm_m_s": {"300 K": [0.094, 0.93, 8.4, null], "600 K": [0.091, 0.9, 8.2, null], "900 K": [0.087, 0.86, 8.0, null]}, "conductivity_over_relaxation_time_by_axis_1e18_per_ohm_m_s": {"best conducting": {"300 K": [0.098, 0.97, 8.8, null], "600 K": [0.095, 0.94, 8.7, null], "900 K": [0.091, 0.91, 8.5, null]}, "second": {"300 K": [0.094, 0.92, 8.2, null], "600 K": [0.09, 0.89, 8.0, null], "900 K": [0.086, 0.85, 7.8, null]}, "third": {"300 K": [0.092, 0.9, 8.1, null], "600 K": [0.088, 0.87, 8.0, null], "900 K": [0.084, 0.84, 7.8, null]}}, "fermi_level_above_the_conduction_band_bottom_eV": {"300 K": [-0.03, 0.05, 0.25, null], "600 K": [-0.12, 0.01, 0.24, null], "900 K": [-0.24, -0.05, 0.22, null]}, "conductivity_mass_in_electron_masses": {"300 K": [0.3, 0.3, 0.34, null], "600 K": [0.31, 0.31, 0.34, null], "900 K": [0.32, 0.33, 0.35, null]}, "seebeck_mass_in_electron_masses": {"300 K": [0.29, 0.29, 0.3, null], "600 K": [0.29, 0.3, 0.31, null], "900 K": [0.3, 0.3, 0.31, null]}, "highest_power_factor_over_relaxation_time_1e10_W_per_m_K2_s": {"300 K": 2.2, "600 K": 6.1, "900 K": 11}, "doping_at_that_power_factor_per_cm3": {"300 K": 1e+19, "600 K": 4e+19, "900 K": 7e+19}, "seebeck_coefficient_at_that_power_factor_microvolt_per_K": {"300 K": -130, "600 K": -135, "900 K": -137}, "gap_of_these_bands_eV": 4.09}, "structure": {"cell": {"a": 9.879, "b": 7.23, "c": 5.436, "beta": 90.19}, "sites": [["Mg", "4e", 0, 0.0986, 0.25], ["Mg", "8f", 0.1121, 0.3748, 0.0308], ["Al", "8f", 0.19, 0.1241, 0.6067], ["N", "8f", 0.1195, 0.3364, 0.4348], ["N", "8f", 0.1419, 0.0909, 0.9338]], "relaxed_in": "r²SCAN", "starting_structure": "a calculated one from the Alexandria database"}, "ground_state": {"method": "r²SCAN", "program": "dft", "energy_above_hull_meV_per_atom": 97, "magnetic_order": "none"}, "notes_on_the_results": {"notes": ["The bands are r²SCAN's, corrected by a fit to HSE06's own levels at 40 k-points. Near the edges the fit misses a point that is left out of it by about 1 meV, on average.", "The bands have a gap of 4.09 eV, against a gap of 3.47 eV in r²SCAN with spin–orbit coupling.", "Within 0.3 eV of their bottom, the conduction bands have minima at Γ (one valley).", "A null Seebeck coefficient at one doping is where the Fermi level would lie over 0.5 eV beyond the gap, which wasn't calculated."]}, "run_times": {"this_property": ["r²SCAN+SOC single point with band energies, 7 runs (18 atoms, 50 k-points): from 10 s (bands at 11 k-points) to 28 s (bands at 118 k-points) on 16 vCPUs (AMD EPYC), summing to 2.0 min.", "Gaussian-process model of a hybrid's correction to the bands, 3 runs: 2 s each on 4 vCPUs (AMD EPYC), summing to 6 s.", "HSE06+SOC single point with band energies, 2 runs (18 atoms, 3×3×3 k-mesh, light settings): 57 s (bands at 12 k-points) and 79 s (bands at 18 k-points) on 16 vCPUs (AMD EPYC).", "BoltzTraP2, band interpolation and Boltzmann transport (18 atoms, 10 bands, 352 irreducible k-points): 6 s on 4 vCPUs (AMD EPYC).", "BoltzTraP2, band interpolation and search for valleys (18 atoms, 10 bands, 352 irreducible k-points): 3 s on 4 vCPUs (AMD EPYC).", "Together these used 70 vCPU-minutes."]}}